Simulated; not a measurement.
{"formula": "AcFePuO6", "space_group": "P312", "property": "electric field gradients and quadrupole couplings", "method": {"name": "r²SCAN+U (U = 2.5 eV on Fe and 1 eV on Pu)", "program": "dft", "known_error": "In our tests on 74 crystals, none a known magnet or with a U, 83 quadrupole couplings lay typically 10% from the measured ones, but small ones can be far off, and in four salts with nearly degenerate d orbitals Fe's Mössbauer splittings were mostly 1.6 to 3 times too large."}, "notes": ["The gradients are for atoms at rest. Vzz is the tensor's principal value of largest size. A coupling is the size of eQVzz/h, for the isotope's tabulated quadrupole moment Q (Stone, IAEA, INDC(NDS)-0833, 2021).", "Spin–orbit coupling is left out, which can move the gradients at and beside Pu. In our tests it moved some heavy elements' by next to nothing, and Bi's in Bi₂Se₃ by over half.", "We haven't compared a gradient at Ac with measurement, so the known error doesn't cover it.", "The gradients are those of the magnetic state, whose order, uneven filling of the orbitals or slight distortion can give a site a gradient or an asymmetry that the structure's symmetry forbids. Where it makes a site's atoms differ, the largest is given. An NQR line leaves out the hyperfine field of that order, which would split it.", "The remaining notes are on the crystal's structure and ground state.", "In our tests on oxides, the gap in r²SCAN with a U missed measured ones by 0.5 eV on average, and was about as often too wide as too narrow.", "With spin–orbit coupling a gap in r²SCAN+U is usually too narrow, so it needn't be nearer the real one than the gap without.", "r²SCAN+U can choose the wrong magnetic order, or give one to a crystal that really has none."], "caution": "Some of these results are doubtful; see the notes after them.", "structure": {"cell": {"a": 5.39, "c": 5.408}, "sites": [["Fe", "1a", 0, 0, 0], ["Ac", "1d", "1/3", "2/3", 0.5], ["Pu", "1e", "2/3", "1/3", 0], ["O", "6l", 0.3294, 0.0341, 0.7907]], "relaxed_in": "r²SCAN+U (U = 2.5 eV on Fe and 1 eV on Pu)", "starting_structure": "a calculated one from the Alexandria database"}, "values": {"sites": {"Fe": {"Vzz_1e21_V_per_m2": 0.91, "asymmetry": 0.0}, "Ac": {"Vzz_1e21_V_per_m2": -20.6, "asymmetry": 0.0}, "Pu": {"Vzz_1e21_V_per_m2": null}, "O": {"Vzz_1e21_V_per_m2": -3.39, "asymmetry": 0.9, "Vzz_axis": "at 80° to its shortest bond (to Fe)", "isotope": "17O", "quadrupole_coupling_size_MHz": 2.1, "highest_NQR_line_MHz": 0.564}}}, "ground_state": {"method": "r²SCAN+U", "program": "dft", "energy_above_hull_meV_per_atom": 104, "magnetic_order": "ferromagnetic", "kind_of_order_is_decided_in_this_method": false}, "notes_on_the_results": {"notes": ["In 10²¹ V/m², Vzz comes out as +28.6 (asymmetry 0.00) at Pu. That isn't given as a value, since the f shell may be partly filled, and this calculation can't be relied on for which of its orbitals are filled.", "By Löwdin's projections, O's p orbital along the axis of Vzz holds 1.67 electrons, and the two across it 1.58 each on average. These counts move charge from anions to cations, so they compare only between sites with like neighbours, and to about 0.03 electron. In our tests an imbalance of under 0.2 electron followed the gradient poorly.", "Where the asymmetry is near 1, Vzz's sign and axis say little.", "The remaining notes are on the crystal's structure and ground state.", "The ground state's moments on plutonium are the spins alone, without the orbital moments that spin–orbit coupling brings. The real moments on plutonium, and their order, may be quite different, or they may vanish.", "The magnetic order is undecided, since the lowest states are too close to rank with confidence.", "The gap depends on the order: in r²SCAN+U and on the same k-points, another state, with opposed spins and no net moment, has a gap that is 0.13 eV wider.", "The electrons with a U may settle in several states, and this is the lowest that a search found in this cell."]}, "run_times": {"this_property": ["r²SCAN+U single point with electric field gradients (9 atoms, 392 k-points, spin-polarised): 2.5 min on 4 vCPUs (Intel Xeon).", "r²SCAN+U single point (9 atoms, 392 k-points, spin-polarised): 2.3 min on 4 vCPUs (Intel Xeon).", "Together these used 19 vCPU-minutes."]}}